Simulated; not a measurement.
{"formula": "Y6MgSi2S14", "space_group": "P3", "property": "dielectric response", "method": {"name": "r²SCAN perturbation theory, at 0 K", "program": "dft", "known_error": "In our tests against measurements, in r²SCAN, electronic permittivities of main-group and closed-shell compounds were typically 4% too high (65 crystals), and static ones under 20 were 4% off (85, mostly measured at room temperature)."}, "notes": ["The indices and the reflectance, at normal incidence, hold well below the gap and above the vibrations, and the polarisability is by Clausius and Mossotti's relation. A single permittivity is a mean over directions, and the single index and the reflectance follow from the mean electronic permittivity. The principal indices are listed lowest first, and the birefringence is their spread.", "Tensors have x along a and y in the plane of a and b, and a Born tensor is that of the atom at its site's listed position, with a row for each direction of the field. An element's sites are numbered in the structure's order.", "The listed frequencies are harmonic, at Γ and transverse, with each degenerate set given once. Stability away from Γ wasn't calculated.", "The static permittivity is for a cell that keeps its shape, so it leaves out any part from a piezoelectric strain.", "The remaining notes are on the crystal's structure and ground state.", "The gap in r²SCAN is typically 20 to 30% too narrow, by our tests."], "caution": "Some of these results are doubtful; see the notes after them.", "structure": {"cell": {"a": 9.882, "c": 5.663}, "sites": [["Y", "3d", 0.1291, 0.3574, 0], ["Y", "3d", 0.3589, 0.2297, 0.5063], ["Mg", "1a", 0, 0, 0.282], ["Si", "1b", "1/3", "2/3", 0.4109], ["Si", "1c", "2/3", "1/3", 0.9195], ["S", "1b", "1/3", "2/3", 0.7812], ["S", "1c", "2/3", "1/3", 0.2891], ["S", "3d", 0.0905, 0.2504, 0.5258], ["S", "3d", 0.107, 0.5846, 0.2632], ["S", "3d", 0.2502, 0.1575, 0.0425], ["S", "3d", 0.5222, 0.1073, 0.77]], "relaxed_in": "r²SCAN", "starting_structure": "a calculated one from the Materials Project"}, "values": {"static_permittivity": 15.8, "electronic_permittivity": 6.39, "ionic_permittivity": 9.39, "refractive_index": 2.53, "principal_refractive_indices": [2.524, 2.524, 2.538], "birefringence": 0.014, "reflectance_below_the_gap": 0.188, "electronic_polarisability_Å3_per_formula_unit": 73.5, "static_permittivity_tensor": [[14.1, 0, 0], [0, 14.1, 0], [0, 0, 19.2]], "electronic_permittivity_tensor": [[6.37, 0, 0], [0, 6.37, 0], [0, 0, 6.44]], "born_charges_e": [{"site": "Y1", "mean": 3.96, "tensor": [[3.61, -0.06, 0.26], [0.05, 4.42, 0.42], [0.2, -0.03, 3.85]]}, {"site": "Y2", "mean": 3.94, "tensor": [[4.22, 0.33, 0.58], [0.43, 3.84, 0.02], [0.3, -0.04, 3.75]]}, {"site": "Mg", "mean": 2.02, "tensor": [[2.08, -0.03, 0], [0.03, 2.08, 0], [0, 0, 1.9]]}, {"site": "Si1", "mean": 2.92, "tensor": [[2.7, 0.2, 0], [-0.2, 2.7, 0], [0, 0, 3.35]]}, {"site": "Si2", "mean": 2.93, "tensor": [[2.7, 0.18, 0], [-0.18, 2.7, 0], [0, 0, 3.37]]}, {"site": "S1", "mean": -2.06, "tensor": [[-1.78, -0.09, 0], [0.09, -1.78, 0], [0, 0, -2.61]]}, {"site": "S2", "mean": -2.01, "tensor": [[-1.75, -0.07, 0], [0.07, -1.75, 0], [0, 0, -2.54]]}, {"site": "S3", "mean": -2.57, "tensor": [[-3.06, -0.17, 0.13], [-0.28, -1.85, -0.38], [0.05, -0.42, -2.79]]}, {"site": "S4", "mean": -2.03, "tensor": [[-2.45, 0.06, 0.02], [0.15, -2.01, -0.2], [0.14, -0.15, -1.63]]}, {"site": "S5", "mean": -2.51, "tensor": [[-2.31, 0.69, 0.11], [0.58, -2.55, 0.01], [0.11, 0.08, -2.68]]}, {"site": "S6", "mean": -2.06, "tensor": [[-2.25, -0.29, 0.17], [-0.24, -2.25, -0.09], [0.21, 0.04, -1.67]]}], "infrared_active_frequencies_cm-1": [63, 96, 104, 107, 107, 111, 128, 134, 135, 149, 156, 159, 162, 164, 181, 186, 195, 195, 199, 200, 209, 214, 224, 232, 235, 243, 244, 247, 268, 275, 276, 282, 288, 298, 303, 309, 315, 336, 401, 403, 503, 523, 561, 567], "permittivity_that_each_adds": [0.64, 0.12, 0.05, 0.01, 0.01, 0.15, 1.04, 0.12, 0.12, 0.63, 0.01, 0.5, 1.59, 0.36, 0.07, 0.34, 0.01, 0.65, 0.16, 0.29, 0.05, 0.0, 0.0, 0.06, 0.08, 0.0, 0.03, 0.06, 0.12, 1.16, 0.08, 0.07, 0.0, 0.16, 0.14, 0.01, 0.0, 0.11, 0.0, 0.0, 0.25, 0.0, 0.12, 0.01], "other_optical_frequencies_cm-1": [], "highest_polar_longitudinal_frequency_cm-1": 581}, "ground_state": {"method": "r²SCAN", "program": "dft", "energy_above_hull_meV_per_atom": 0, "magnetic_order": "none"}, "notes_on_the_results": {"notes": ["The k-mesh may be coarse for the vibrations. It wasn't refined further, since a small error in their forces would change the static permittivity by under 4%.", "Of the 9.39 that the ions add to the mean permittivity, 1.59 comes from the vibration at 162 cm⁻¹ (kinetic energy 57% Y and 37% S), 1.16 from that at 275 cm⁻¹ (80% S) and 1.04 from that at 128 cm⁻¹ (57% S, 27% Y and 14% Mg). The lowest vibration that adds 0.1 or more is at 63 cm⁻¹ (75% Y and 24% S), and adds 0.64. The polar vibrations' mean frequency, weighted by what each adds and taken over inverse squares, is 142 cm⁻¹.", "The lowest optical vibration's kinetic energy is 75% Y and 24% S, and the highest one's 62% Si and 38% S."]}, "run_times": {"this_property": ["r²SCAN DFPT Γ-point phonons, permittivity and Born charges with their ground state (23 atoms, 36 k-points, further k-points of its own for the field's response): 2.6 min on 16 vCPUs (Intel Xeon)."]}}